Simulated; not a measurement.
{"formula": "Cr2SiO4", "space_group": "Fddd", "property": "infrared spectrum", "method": {"name": "r²SCAN+U (U = 1 eV on Cr), from the harmonic vibrations at Γ and the Born charges, with those charges from Berry phases, and with the electronic permittivity in HSE06", "program": "dft", "known_error": "In our tests of r²SCAN on 200 measured infrared and Raman lines of 41 crystals, half of the frequencies were within 1.6% and nine in ten within 7%, soft ones worst, but no intensity was compared with a measurement; none of those tests was on a magnet."}, "notes": ["In our tests HSE06's electronic permittivity was 5% below the measured one in MnO, and 7 to 25% below PBEsol+U's in four oxides.", "By symmetry, the optical modes are 4Ag + 6B1g + 5B2g + 6B3g, seen in Raman spectra alone; 5B1u + 4B2u + 5B3u, seen in infrared spectra alone; and 4Au, seen in neither.", "Only a few kinds of bond are examined in naming a mode's motion, so it may also stretch others.", "The lines are at their harmonic, transverse frequencies. Stability away from Γ wasn't calculated. Intensities are areas, averaged over directions and for a mole of the formula as it's written. A relative one has the largest as 100, and is null where symmetry forbids the line. Brackets give the direction of the field that is absorbed. Only the main shares of the kinetic energy are given.", "The remaining notes are on the crystal's structure and ground state.", "In our tests on oxides, the gap in r²SCAN with a U missed measured ones by 0.5 eV on average, and was about as often too wide as too narrow.", "r²SCAN+U can choose the wrong magnetic order, or give one to a crystal that really has none."], "caution": "Some of these results are doubtful; see the notes after them.", "structure": {"origin_choice": 2, "cell": {"a": 5.686, "b": 9.687, "c": 11.179}, "sites": [["Cr", "16f", 0.125, 0.4827, 0.125], ["Si", "8a", 0.125, 0.125, 0.125], ["O", "32h", 0.0434, 0.2706, 0.4509]], "relaxed_in": "r²SCAN+U (U = 1 eV on Cr)", "starting_structure": "a measured one from the Crystallography Open Database"}, "values": {"infrared_active_lines": 14, "strongest_line_cm-1": 906, "its_intensity_km_per_mol": 1026, "total_intensity_km_per_mol": 4881, "highest_polar_longitudinal_frequency_cm-1": 1022, "lines": [{"frequency_cm-1": 31, "symmetry": "B3u (∥ a)", "relative_intensity": 1, "raman_active": false, "kinetic_energy": "O 56%, Cr 44%"}, {"frequency_cm-1": 116, "symmetry": "B2g", "relative_intensity": null, "raman_active": true, "kinetic_energy": "Cr 96%"}, {"frequency_cm-1": 149, "symmetry": "B1g", "relative_intensity": null, "raman_active": true, "kinetic_energy": "O 86%", "motion": "turns SiO₄ groups"}, {"frequency_cm-1": 154, "symmetry": "Ag", "relative_intensity": null, "raman_active": true, "kinetic_energy": "Cr 99%"}, {"frequency_cm-1": 163, "symmetry": "B3g", "relative_intensity": null, "raman_active": true, "kinetic_energy": "Cr 52%, O 42%"}, {"frequency_cm-1": 163, "symmetry": "B1u (∥ c)", "relative_intensity": 0, "raman_active": false, "kinetic_energy": "Cr 65%, O 32%"}, {"frequency_cm-1": 163, "symmetry": "Au", "relative_intensity": null, "raman_active": false, "kinetic_energy": "Cr 99%"}, {"frequency_cm-1": 185, "symmetry": "B2u (∥ b)", "relative_intensity": 29, "raman_active": false, "kinetic_energy": "Cr 46%, O 43%"}, {"frequency_cm-1": 190, "symmetry": "B1g", "relative_intensity": null, "raman_active": true, "kinetic_energy": "Cr 54%, O 34%"}, {"frequency_cm-1": 204, "symmetry": "B2g", "relative_intensity": null, "raman_active": true, "kinetic_energy": "O 69%, Si 28%", "motion": "shifts SiO₄ groups"}, {"frequency_cm-1": 246, "symmetry": "B3g", "relative_intensity": null, "raman_active": true, "kinetic_energy": "Cr 57%, O 36%"}, {"frequency_cm-1": 262, "symmetry": "B1g", "relative_intensity": null, "raman_active": true, "kinetic_energy": "Cr 80%"}, {"frequency_cm-1": 296, "symmetry": "B1u (∥ c)", "relative_intensity": 1, "raman_active": false, "kinetic_energy": "O 68%, Cr 22%", "motion": "turns SiO₄ groups"}, {"frequency_cm-1": 307, "symmetry": "B3u (∥ a)", "relative_intensity": 3, "raman_active": false, "kinetic_energy": "O 53%, Cr 38%"}, {"frequency_cm-1": 309, "symmetry": "B3g", "relative_intensity": null, "raman_active": true, "kinetic_energy": "Cr 45%, O 37%, Si 18%", "motion": "stretches Cr–O"}, {"frequency_cm-1": 340, "symmetry": "B2g", "relative_intensity": null, "raman_active": true, "kinetic_energy": "O 100%", "motion": "turns SiO₄ groups"}, {"frequency_cm-1": 363, "symmetry": "B3u (∥ a)", "relative_intensity": 57, "raman_active": false, "kinetic_energy": "O 52%, Cr 42%", "motion": "stretches Cr–O"}, {"frequency_cm-1": 364, "symmetry": "B3g", "relative_intensity": null, "raman_active": true, "kinetic_energy": "O 62%, Cr 35%", "motion": "stretches Cr–O"}, {"frequency_cm-1": 372, "symmetry": "B2u (∥ b)", "relative_intensity": 2, "raman_active": false, "kinetic_energy": "O 97%", "motion": "turns SiO₄ groups"}, {"frequency_cm-1": 372, "symmetry": "Ag", "relative_intensity": null, "raman_active": true, "kinetic_energy": "O 99%", "motion": "bends SiO₄ groups"}, {"frequency_cm-1": 415, "symmetry": "Au", "relative_intensity": null, "raman_active": false, "kinetic_energy": "O 99%", "motion": "bends SiO₄ groups"}, {"frequency_cm-1": 432, "symmetry": "B1g", "relative_intensity": null, "raman_active": true, "kinetic_energy": "Cr 54%, O 35%", "motion": "stretches Cr–O"}, {"frequency_cm-1": 438, "symmetry": "B1u (∥ c)", "relative_intensity": 23, "raman_active": false, "kinetic_energy": "Cr 49%, Si 26%, O 24%", "motion": "stretches Cr–O"}, {"frequency_cm-1": 445, "symmetry": "Ag", "relative_intensity": null, "raman_active": true, "kinetic_energy": "O 100%", "motion": "bends SiO₄ groups"}, {"frequency_cm-1": 498, "symmetry": "B1u (∥ c)", "relative_intensity": 50, "raman_active": false, "kinetic_energy": "O 80%", "motion": "bends SiO₄ groups"}, {"frequency_cm-1": 510, "symmetry": "Au", "relative_intensity": null, "raman_active": false, "kinetic_energy": "O 100%", "motion": "bends SiO₄ groups"}, {"frequency_cm-1": 528, "symmetry": "B2u (∥ b)", "relative_intensity": 21, "raman_active": false, "kinetic_energy": "O 65%, Si 35%", "motion": "bends SiO₄ groups"}, {"frequency_cm-1": 533, "symmetry": "B3g", "relative_intensity": null, "raman_active": true, "kinetic_energy": "O 60%, Si 28%", "motion": "bends SiO₄ groups"}, {"frequency_cm-1": 540, "symmetry": "B1g", "relative_intensity": null, "raman_active": true, "kinetic_energy": "O 75%, Si 20%", "motion": "bends SiO₄ groups"}, {"frequency_cm-1": 544, "symmetry": "B3u (∥ a)", "relative_intensity": 15, "raman_active": false, "kinetic_energy": "O 48%, Si 30%, Cr 22%", "motion": "bends SiO₄ groups"}, {"frequency_cm-1": 564, "symmetry": "B2g", "relative_intensity": null, "raman_active": true, "kinetic_energy": "O 65%, Si 34%", "motion": "bends SiO₄ groups"}, {"frequency_cm-1": 873, "symmetry": "B1u (∥ c)", "relative_intensity": 97, "raman_active": false, "kinetic_energy": "O 63%, Si 37%", "motion": "stretches Si–O antisymmetrically"}, {"frequency_cm-1": 880, "symmetry": "Au", "relative_intensity": null, "raman_active": false, "kinetic_energy": "O 100%", "motion": "stretches Si–O symmetrically"}, {"frequency_cm-1": 904, "symmetry": "Ag", "relative_intensity": null, "raman_active": true, "kinetic_energy": "O 100%", "motion": "stretches Si–O symmetrically"}, {"frequency_cm-1": 906, "symmetry": "B3u (∥ a)", "relative_intensity": 100, "raman_active": false, "kinetic_energy": "O 59%, Si 41%", "motion": "stretches Si–O antisymmetrically"}, {"frequency_cm-1": 910, "symmetry": "B1g", "relative_intensity": null, "raman_active": true, "kinetic_energy": "O 63%, Si 37%", "motion": "stretches Si–O antisymmetrically"}, {"frequency_cm-1": 916, "symmetry": "B3g", "relative_intensity": null, "raman_active": true, "kinetic_energy": "O 63%, Si 37%", "motion": "stretches Si–O antisymmetrically"}, {"frequency_cm-1": 935, "symmetry": "B2u (∥ b)", "relative_intensity": 77, "raman_active": false, "kinetic_energy": "O 62%, Si 38%", "motion": "stretches Si–O antisymmetrically"}, {"frequency_cm-1": 974, "symmetry": "B2g", "relative_intensity": null, "raman_active": true, "kinetic_energy": "O 63%, Si 37%", "motion": "stretches Si–O antisymmetrically"}]}, "ground_state": {"method": "r²SCAN+U", "program": "dft", "energy_above_hull_meV_per_atom": 90, "magnetic_order": "antiferromagnetic"}, "notes_on_the_results": {"notes": ["The second strongest line, at 873 cm⁻¹, is 97% as strong as the strongest, so a small error could make them change places.", "The Born charges, as means over directions and each element's atoms, are 2.22 for Cr, 3.48 for Si and −1.98 for O. A line's dipole needn't follow from the mean Born charges, since their principal values run from 1.64 to 2.93 for Cr and from −2.56 to −1.49 for O.", "The remaining notes are on the crystal's structure and ground state.", "The lowest calculated mixture of competing phases rests on the fitted energy of Cr, with which that metal's compounds are usually off by 0.1 eV for each of its atoms, and seldom by over 0.3. Alloys and other metal-rich compounds of Cr are left out in r²SCAN+U, and one of them might lower the mixture."]}, "run_times": {"this_property": ["r²SCAN+U finite-difference Γ-point phonons with their ground state (14 atoms, 5×5×5 k-mesh, spin-polarised): 7.2 min on 16 vCPUs (AMD EPYC).", "r²SCAN+U single point with Berry-phase polarisation, 4 runs (14 atoms, 5×5×5 k-mesh, spin-polarised): 85 s to 1.9 min each on 4 vCPUs (AMD EPYC), summing to 6.8 min.", "r²SCAN+U single point with Berry-phase polarisation, 9 runs (14 atoms, 5×5×5 k-mesh, spin-polarised): 43 to 64 s each on 16 vCPUs (AMD EPYC), summing to 7.9 min.", "HSE06 single point (14 atoms, 32 k-points, spin-polarised): 70 s on 16 vCPUs (AMD EPYC).", "HSE06 DFPT permittivity and Born charges with their ground state (14 atoms, 32 k-points, spin-polarised): 12 min on 16 vCPUs (AMD EPYC).", "Together these used 7.9 vCPU-hours."]}}